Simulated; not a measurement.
{"material": "amorphous Sb₃₆Ge₃₄Te₃₀", "nominal_atomic_percent": {"Ge": 34.0, "Sb": 36.0, "Te": 30.0}, "how_its_cells_were_made": "A learned potential (a NEP) cooled 6 melts of about 100 atoms (starting temperature 1200 K) at 0.7 K/ps, under 0.3 GPa, and another, PET-MAD, annealed them. VASP, in r²SCAN+rVV10 without spin, then relaxed each glass's atoms and volume at 0 K. The melts were cooled under a load, which was chosen to bring six trial glasses near their measured densities. So fast a quench leaves more disorder than a real glass has, and the composition may really crystallise or unmix.", "cell": "Number 4 of 6. One cell's values scatter about the glass's.", "atoms_in_the_cell": {"Ge": 34, "Sb": 36, "Te": 30}, "structure": {"method": "A learned potential's quench, last relaxed in r²SCAN+rVV10 by our DFT code.", "cubic_cell_side_angstrom": 14.572, "positions_angstrom": {"Ge": [[6.57, 5.99, 9.54], [6.17, 8.36, 10.23], [6.6, 4.33, 2.07], [10.79, 0.37, 1.3], [7.53, 2.05, 2.87], [0.5, 4.87, 7.53], [12.95, 10.31, 14.46], [10.24, 13.75, 3.43], [5.83, 8.07, 1.82], [0.23, 9.44, 9.87], [5.62, 7.13, 6.0], [0.36, 13.13, 4.6], [2.97, 2.3, 6.55], [5.97, 7.3, 13.99], [6.97, 11.12, 13.18], [3.85, 6.1, 7.33], [3.85, 8.67, 10.79], [4.38, 4.69, 9.26], [9.47, 6.94, 13.93], [2.31, 3.86, 2.17], [7.17, 8.83, 12.42], [13.24, 1.44, 13.37], [11.43, 6.21, 5.64], [9.58, 8.73, 1.06], [12.57, 3.47, 9.83], [9.95, 0.99, 11.89], [1.94, 0.74, 0.85], [7.75, 14.19, 3.61], [4.51, 3.31, 1.04], [11.02, 10.32, 12.83], [11.17, 12.1, 6.63], [13.34, 12.42, 1.3], [8.06, 8.42, 2.9], [2.41, 4.65, 6.02]], "Sb": [[12.18, 8.45, 1.64], [1.66, 2.44, 13.28], [8.6, 10.29, 4.74], [2.78, 12.36, 7.89], [4.96, 11.97, 0.21], [0.91, 1.91, 10.18], [3.94, 1.07, 4.4], [10.92, 11.18, 3.19], [2.32, 7.94, 8.7], [4.34, 3.68, 12.97], [3.94, 9.93, 2.0], [2.16, 8.12, 0.64], [5.39, 12.46, 9.36], [10.08, 13.22, 8.9], [0.78, 0.97, 7.38], [0.8, 9.9, 13.42], [11.04, 4.46, 1.94], [1.3, 1.65, 3.33], [7.48, 5.09, 13.88], [5.49, 1.07, 12.49], [2.74, 9.81, 6.6], [4.99, 2.22, 8.32], [3.51, 6.99, 12.93], [12.13, 6.4, 10.36], [11.53, 11.12, 10.32], [8.89, 1.68, 6.77], [8.46, 4.85, 11.08], [7.83, 6.07, 7.03], [7.02, 10.24, 8.53], [12.96, 9.9, 4.81], [5.55, 9.78, 6.07], [1.67, 4.74, 10.04], [12.54, 8.66, 8.61], [2.19, 6.0, 3.73], [9.69, 8.21, 11.64], [5.08, 6.14, 3.55]], "Te": [[11.53, 14.51, 5.57], [12.0, 6.18, 14.34], [13.1, 5.38, 3.59], [0.45, 10.78, 3.09], [0.07, 7.67, 11.9], [3.32, 0.39, 10.68], [1.11, 13.03, 14.54], [4.58, 0.63, 0.95], [9.77, 8.56, 6.66], [6.57, 3.43, 6.25], [14.12, 11.98, 10.73], [3.6, 11.25, 11.25], [7.26, 13.99, 6.18], [11.38, 3.27, 12.5], [9.75, 2.64, 4.22], [0.65, 4.53, 0.26], [9.24, 11.2, 0.1], [8.96, 6.12, 3.73], [7.67, 2.19, 10.54], [14.03, 7.09, 6.57], [10.59, 4.81, 8.48], [6.59, 12.03, 2.65], [12.81, 2.03, 1.47], [13.96, 11.67, 6.81], [8.61, 1.58, 0.45], [7.93, 12.69, 11.39], [13.4, 2.95, 6.91], [11.83, 0.59, 9.91], [3.14, 12.96, 5.06], [11.68, 13.74, 13.71]]}}, "density": {"method": "The volume that VASP's r²SCAN+rVV10 gave after the learned potential's quench.", "known_error": "It was about 4% under the measured density in 32 chalcogenide glasses and films.", "g_per_cm3": 5.73}, "thermal_conductivity": {"method": "Calculated by the harmonic theory of Allen and Feldman, in r²SCAN+rVV10 without spin, by our plane-wave PAW DFT code. That relaxed the cell's atoms again at its volume, to 0.003 eV/Å, and found its force constants by perturbation theory, at 300 eV and Γ. They were interpolated to 4×4×4 wavevectors. The long-ranged forces of the Born charges are left out in this cell, where the filled and empty levels at that k-point, which may be a defect's, lie within 0.5 eV, and the levels there are smeared by 0.05 eV. A mode's diffusivity sums its couplings to the others by the heat flux, and we gave that sum's delta function a Gaussian's standard deviation of 0.33 meV, which is four spacings of the lower half of the modes. The modes have Bose–Einstein statistics, and the structure is frozen at every temperature. Anharmonicity, the long free paths of sound waves, any electrons' heat and a film's interfaces are left out.", "known_error": "It usually reads low, and it failed its check on changes. For about 35 chalcogenide glasses and films at room temperature, it gave a median of about 0.75 of the measured value, and 0.6 to 1.15 for eight in ten. Most bulk selenides read about 0.7, as did Ge₂Sb₂Te₅, the best-measured film, while one laboratory's films and two Te-rich glasses mostly read high. It followed the changes among bulk Ge–Ga–Se glasses, but among like tellurides it did worse than assuming none. Other temperatures are unchecked, and many such glasses soften or crystallise below 600 K.", "at_300_k_w_per_m_k": 0.157, "along_x_y_and_z_at_300_k_w_per_m_k": [0.15, 0.159, 0.162], "by_temperature_w_per_m_k": {"100 K": 0.147, "150 K": 0.153, "200 K": 0.155, "250 K": 0.157, "300 K": 0.157, "400 K": 0.158, "500 K": 0.158, "600 K": 0.158}}, "run_times": ["r²SCAN+rVV10 relaxation, perturbation theory and Allen–Feldman sums in our DFT code (100 atoms): 1,089 s on 16 vCPUs (AMD EPYC)."]}